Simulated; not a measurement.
{"property": "how strain changes a hop's barrier", "host": "wurtzite GaN", "formula": "GaN", "defect": "B on a site of Ga paired with a vacancy of Ga", "symbol": "B_Ga–v_Ga", "method": "Plane-wave PAW DFT, in a supercell of 156 sites with one k-point away from Γ, Gaussian smearing of 0.01 eV and no symmetry, at 0 K and without vibrations, dispersion or spin–orbit coupling. The starts are the lowest form and the highest saddle of the lowest path for long-range travel that a search with elastic bands had found in r²SCAN, without strain and with an older build. That path keeps the vacancy within 4.5 Å of the guest. r²SCAN relaxed the atoms to 0.005 eV/Å without strain, and to 0.01 at each strain of the series. The saddle, to twice those forces, came from a minimum-mode search that tested its curvature and order once but not its ends, and was mostly followed by relaxations across that mode and our own Newton steps along it. HSE06 and PBEsol each moved the atoms again, without strain. Each method has its own lattice and elastic constants, and its cutoff's middle is 570 eV in r²SCAN, 510 eV in HSE06 and 510 eV in PBEsol. Each relaxed cell was searched for lower electronic states. A strained one starts from the unstrained structure and magnetic order, so another form may come lower under strain. Dipoles come from the stress less the perfect supercell's, averaged over the defect's own symmetry. Charged formation energies have Kumagai and Oba's correction, with r²SCAN's static permittivity and its slope in the strain. Their dipoles take the band edge's own slope, in place of the program's estimated offset. A barrier is a plain difference of energies.", "known_error": "This kind missed its check against measurements. The main methods missed five measured migration volumes, all small, by 93% of their mean size on average. Only one was in a host with a gap, germanium, where r²SCAN has the right sign but over twice the size. No saddle's anisotropy was checked. A migration volume can depend on the supercell's size, mostly in oxides and Ge. In r²SCAN a larger supercell changed 13 of 77 migration volumes by over 10% and 0.5 Å³, with a median of 19% among those. Ten of them were among the 32 in oxides, and two among the five in Ge.", "definitions": "Strain and stress are positive in tension. The conventional cell's a lies along x and its b in the plane of x and y, and tensors are listed as xx, yy, zz, yz, xz and xy. The elastic dipole is minus the formation energy's slope in the strain, with the atoms' chemical potentials fixed. The relaxation volume is that energy's slope in the pressure, where 1 Å³ is 6.24 meV/GPa. It's the crystal's change of volume at a fixed number of sites. An atom's listed neighbours are only its nearest, and may leave out bonds that are over about a tenth longer. So these volumes and the series leave out the new site that a vacancy's atom may take elsewhere, which its formation volume and enthalpy would include. A charged defect's values depend on where its electrons go, and have the Fermi level tied to the valence band's top unless they name the conduction band. Where a strain splits either edge, dipoles and slopes take its mean. The barrier is the saddle's energy over the lowest form's, which needn't lie beside it, and leaves out the defect's formation. The migration dipole is the saddle's less the mean over the lowest form's orientations, and a positive migration volume means that pressure raises the barrier. Under biaxial strain the crystal is a film on the named plane with a free face, and under uniaxial stress a bar along the named direction with free sides, both by linear elasticity. Slopes are for the printed orientation under each equivalent plane or direction. The series takes at each sign the one that lowers the energy most, as if the defect could turn, and does so for the form and the saddle separately, so it gives the easiest copy of this hop, which needn't be enough for long-range travel. The barrier's slopes hold only while a strain splits the lowest form's orientations by less than kT.", "notes": ["Another form lay within 0.15 eV of the lowest, and could fall below it under strain.", "This charge needn't be the stable one at a given Fermi level."], "host_crystal": {"space_group": "P6_3mc", "a_b_c_Å": {"r²SCAN": [3.184, 3.184, 5.184], "HSE06": [3.185, 3.185, 5.178], "PBEsol": [3.183, 3.183, 5.185]}, "volume_per_atom_Å3": {"r²SCAN": 11.38, "HSE06": 11.37, "PBEsol": 11.37}, "bulk_modulus_GPa": {"r²SCAN": 196, "HSE06": 199, "PBEsol": 189}, "elastic_constants_in_r²SCAN_GPa": {"C11": 362, "C12": 133, "C13": 94, "C33": 400, "C44": 98, "C66": 115}, "band_gap_eV": {"r²SCAN": 2.37, "HSE06": 3.22, "PBEsol": 1.89}, "gap_under_pressure_meV_per_GPa": {"r²SCAN": 35.7, "HSE06": 38.6, "PBEsol": 34.9}}, "lowest_form": {"charge": -3, "net_spin_μB": 0, "structure_in_r²SCAN": {"point_group_within_0.1_Å": "1", "in_words": "One B has 1 N at 1.51 Å and 3 N at 1.71 to 1.73 Å, and lies on a site of Ga, which in the perfect crystal has 4 neighbours at a mean 1.95 Å. A site of Ga, which in the perfect crystal has 4 neighbours at a mean 1.95 Å, is empty, with 3 N at 2.12 to 2.14 Å and 1 N at 2.30 Å from its middle. The host's other largest moves are N by 0.46 Å.", "nearest_atoms_Å": ["B -1.60 -0.03 -0.02", "N -0.45 -0.83 -0.57", "N -3.06 -0.76 -0.53", "N -1.61 1.60 -0.54", "N -1.61 0.02 1.71", "N 1.62 2.03 -0.67", "N 3.34 -0.98 -0.67", "N 1.60 0.03 2.16"]}, "Bader_charges_and_volumes_in_r²SCAN": "B +2.19 e and 2.1 Å³; the perfect host's Ga +1.67 e and 9.2 Å³; the perfect host's N -1.67 e and 13.6 Å³", "elastic_dipole_eV": {"r²SCAN": [-8.8, -15.8, -7.5, -0.6, 0.4, 0.5], "HSE06": [-7.5, -14.7, -7.3, -0.6, 0.3, 0.5], "PBEsol": [-9.1, -15.9, -7.6, -0.6, 0.3, 0.4]}, "relaxation_volume_Å3": {"r²SCAN": -8.8, "HSE06": -7.9, "PBEsol": -9.2}, "relaxation_volume_with_the_Fermi_level_at_the_conduction_band_Å3": {"r²SCAN": -25.9, "HSE06": -26.5, "PBEsol": -26.0}}, "saddle": {"charge": -3, "net_spin_μB": 0, "structure_in_r²SCAN": {"point_group_within_0.1_Å": "1", "in_words": "One B lies between the sites, with 2 N at 1.38 to 1.51 Å. A site of Ga, which in the perfect crystal has 4 neighbours at a mean 1.95 Å, is empty, with 2 N at 1.88 Å and 2 N at 2.12 to 2.13 Å from its middle. A site of Ga, which in the perfect crystal has 4 neighbours at a mean 1.95 Å, is empty, with 2 N at 1.84 to 1.90 Å and 2 N at 2.10 to 2.14 Å from its middle. The host's other largest moves are N by 0.36 Å.", "nearest_atoms_Å": ["B 0.28 0.01 -0.13", "N -0.79 0.42 0.65", "N 0.70 -0.44 -1.51", "N 2.11 0.49 0.60", "N 0.64 -2.46 0.69", "N -2.67 -0.56 -1.92", "N -0.92 2.47 -1.92", "N 0.66 -0.47 3.50"]}, "Bader_charges_and_volumes_in_r²SCAN": "B +2.14 e and 2.8 Å³", "elastic_dipole_eV": {"r²SCAN": [-6.8, 1.3, -2.7, -2.8, 1.4, 1.7], "HSE06": [-5.0, 3.2, -2.0, -3.0, 1.5, 1.8], "PBEsol": [-6.3, 0.0, -2.5, -2.3, 1.4, 1.7]}, "relaxation_volume_Å3": {"r²SCAN": -2.2, "HSE06": -1.0, "PBEsol": -2.5}, "relaxation_volume_with_the_Fermi_level_at_the_conduction_band_Å3": {"r²SCAN": -19.4, "HSE06": -19.6, "PBEsol": -19.3}}, "hop": {"largest_moves_between_its_ends": "B by (1.6, -0.9, 2.6) Å and N by (0.5, -0.3, 0.8) Å", "barrier_eV": {"r²SCAN": 2.06, "HSE06": 2.14, "PBEsol": 2.21}, "migration_dipole_eV": {"r²SCAN": [5.5, 13.6, 4.8, -2.8, 1.4, 1.7], "HSE06": [6.1, 14.4, 5.3, -3.0, 1.5, 1.8], "PBEsol": [6.2, 12.6, 5.1, -2.3, 1.4, 1.7]}, "migration_volume_Å3": {"r²SCAN": 6.5, "HSE06": 6.9, "PBEsol": 6.8}, "slopes_of_the_barrier": {"meV_per_%_of_biaxial_strain": {"(0 0 1)": {"r²SCAN": -169, "HSE06": -179, "PBEsol": -163}}, "meV_per_%_of_strain_under_uniaxial_stress": {"[1 0 0]": {"r²SCAN": -3, "HSE06": -6, "PBEsol": -13}, "[1 1 0]": {"r²SCAN": -103, "HSE06": -109, "PBEsol": -96}, "[0 1 0]": {"r²SCAN": -65, "HSE06": -67, "PBEsol": -56}}}, "classical_rates_with_an_assumed_prefactor_of_1e13_per_s": {"at_400_°C": {"log10_of_hops_per_s": {"r²SCAN": -2.4, "HSE06": -3.0, "PBEsol": -3.6}, "factor_at_1_GPa_of_pressure": {"r²SCAN": 0.5, "HSE06": 0.48, "PBEsol": 0.48}, "range_of_the_methods_in_decades": 1.1}, "at_1000_°C": {"log10_of_hops_per_s": {"r²SCAN": 4.8, "HSE06": 4.5, "PBEsol": 4.2}, "factor_at_1_GPa_of_pressure": {"r²SCAN": 0.69, "HSE06": 0.67, "PBEsol": 0.68}, "range_of_the_methods_in_decades": 0.6}}}, "agreement_of_the_methods": "Each of the defect's volumes and slopes has 3 methods. Of the 9 that aren't close to zero, they agree on every sign, and their range is a median 13% of the largest size.", "series_in_r²SCAN": {"hydrostatic_pressure": {"volume_change_%": [-1.5, 0.0, 1.5], "pressure_GPa": [3.05, 0.0, -2.84], "lowest_form": {"mean_distance_from_B_to_its_1_nearest_N_Å": [1.503, 1.506, 1.508], "mean_distance_from_an_empty_site_of_Ga_to_its_neighbours_Å": [2.141, 2.172, 2.202]}, "saddle": {"mean_distance_from_B_to_its_2_nearest_N_Å": [1.438, 1.447, 1.455], "mean_distance_from_an_empty_site_of_Ga_to_its_neighbours_Å": [1.977, 2.0, 2.023]}, "barrier_eV": [2.184, 2.063, 1.944]}, "biaxial_strain_on_(0 0 1)": {"strain_%": [-2.0, -1.0, 0.0, 1.0, 2.0], "stress_GPa": [-9.67, -4.67, 0.0, 4.32, 8.31], "volume_change_per_unit_strain": 1.53, "lowest_form": {"mean_distance_from_B_to_its_1_nearest_N_Å": [1.496, 1.501, 1.506, 1.509, 1.511], "mean_distance_from_an_empty_site_of_Ga_to_its_neighbours_Å": [2.099, 2.135, 2.172, 2.209, 2.248]}, "saddle": {"mean_distance_from_B_to_its_2_nearest_N_Å": [1.43, 1.438, 1.447, 1.456, 1.465], "mean_distance_from_an_empty_site_of_Ga_to_its_neighbours_Å": [1.95, 1.974, 2.0, 2.026, 2.053]}, "barrier_eV": [2.405, 2.233, 2.063, 1.895, 1.732]}, "uniaxial_stress_along_[1 0 0]_unless_another_is_named": {"strain_%": [-1.0, 0.0, 1.0], "stress_GPa": [-3.1, 0.0, 2.98], "volume_change_per_unit_strain": 0.52, "lowest_form": {"direction": ["[0 1 0]", null, "[1 0 0]"], "mean_distance_from_B_to_its_1_nearest_N_Å": [1.501, 1.506, 1.507], "mean_distance_from_an_empty_site_of_Ga_to_its_neighbours_Å": [2.16, 2.172, 2.187]}, "saddle": {"direction": ["[1 0 0]", null, "[1 1 0]"], "mean_distance_from_B_to_its_2_nearest_N_Å": [1.439, 1.447, 1.448], "mean_distance_from_an_empty_site_of_Ga_to_its_neighbours_Å": [1.993, 2.0, 2.01]}, "barrier_eV": [2.097, 2.063, 2.003]}}, "run_times": ["r²SCAN relaxation and search for lower states of the perfect supercell, in the DFT code (156 atoms): 181 s on 8 vCPUs (AMD EPYC).", "r²SCAN relaxation and search for lower states, in the DFT code (155 atoms): 138 s on 8 vCPUs (AMD EPYC).", "r²SCAN relaxations and searches for lower states under strain of the perfect supercell, in the DFT code, 5 runs (156 atoms): 207 to 513 s each on 8 vCPUs (AMD EPYC).", "r²SCAN relaxations and searches for lower states under strain, in the DFT code (155 atoms): 1,130 s on 8 vCPUs (AMD EPYC).", "r²SCAN saddle search and search for lower states, in the DFT code (155 atoms): 695 s on 8 vCPUs (AMD EPYC).", "r²SCAN saddle searches and searches for lower states under strain, in the DFT code (155 atoms): 1,166 s on 8 vCPUs (AMD EPYC).", "HSE06 relaxation and search for lower states of the perfect supercell, in the DFT code (156 atoms): 30 s on one H200.", "HSE06 relaxation and search for lower states, in the DFT code (155 atoms): 34 s on one H200.", "HSE06 saddle search and search for lower states, in the DFT code (155 atoms): 34 s on one H200.", "PBEsol relaxation and search for lower states of the perfect supercell, in the DFT code (156 atoms): 77 s on 8 vCPUs (AMD EPYC).", "PBEsol relaxation and search for lower states, in the DFT code (155 atoms): 86 s on 8 vCPUs (AMD EPYC).", "PBEsol saddle search and search for lower states, in the DFT code (155 atoms): 113 s on 8 vCPUs (AMD EPYC)."]}